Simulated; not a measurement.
{"formula": "AlSb", "space_group": "F-43m", "property": "point defect", "of": {"defect": "Al on Sb's site"}, "method": {"name": "HSE06 supercell at one k-point, with the atoms relaxed from where r²SCAN+rVV10 left them after a search in PBEsol, and corrected for its size, with r²SCAN+rVV10's changes of energy in a larger supercell of 128 atoms", "program": "VASP 6.6.1, with our DFT code for the band gap and the permittivities, and pydefect 0.10.1 for the correction", "known_error": "This sort of defect wasn't checked systematically, but donors' levels deeper than 0.1 eV were 0.3 eV from measured ones on average, and anion vacancies' 0.5 eV; those tests had no larger supercell and no relaxation in the hybrid."}, "notes": ["Charges from 0 to −2 were calculated, in a supercell of 54 atoms whose images lie 13.1 Å apart. There, at one mean-value k-point, away from Γ, VASP relaxed eight defect structures with PBEsol, and then, with r²SCAN+rVV10, the best at each charge that the defect held. A relaxation stops, often at its first step in the second functional, once it is predicted to gain under 4 meV more in the first or 8 meV in the second, and that gain is counted. One that runs out of steps may have up to 50 meV left. The size correction (after Kumagai and Oba) uses a static permittivity of 11.4.", "Only the nearest neighbours are listed, so longer bonds may be left out.", "The remaining notes are on the crystal's structure and ground state.", "The gap in r²SCAN+rVV10 is typically 20 to 30% too narrow, by our tests.", "With spin–orbit coupling a gap in r²SCAN+rVV10 is usually too narrow, so it needn't be nearer the real one than the gap without."], "structure": {"cell": {"a": 6.158}, "sites": [["Al", "4a", 0, 0, 0], ["Sb", "4c", 0.25, 0.25, 0.25]], "relaxed_in": "r²SCAN+rVV10", "starting_structure": "a measured one from the Crystallography Open Database"}, "values": {"host_band_gap_eV": 1.76, "stable_charges": [0, -1, -2], "further_charges_may_be_stable": true, "transition_levels": [{"charges": "0/-1", "above_valence_band_eV": 0.51, "below_conduction_band_eV": 1.25}, {"charges": "-1/-2", "above_valence_band_eV": 0.99, "below_conduction_band_eV": 0.77}], "capture_of_a_carrier": {"charge_before": -2, "captures": "hole", "zero_phonon_line_eV": 0.99, "relaxation_energy_eV": 0.21, "mean_phonon_energy_meV": 35, "huang_rhys_factor": 6.2, "classical_barrier_to_nonradiative_capture_eV": 0.71, "emission_peak_if_radiative_eV": 0.78, "emission_width_at_300_K_eV": 0.26}}, "ground_state": {"method": "r²SCAN+rVV10", "program": "our DFT code", "energy_above_hull_meV_per_atom": 0, "magnetic_order": "none"}, "notes_on_the_results": {"notes": ["VASP then relaxed the perfect cell and three of the defect's structures in HSE06, on the same lattice but without dispersion forces. The perfect cell's atoms hardly moved. The valence-band top is the perfect cell's highest level, moved by r²SCAN's step from its k-point to the true top, and the gap of 1.8 eV is HSE06's by our DFT code. These values leave out spin–orbit coupling, which narrows the ground state's gap by 0.21 eV.", "With r²SCAN+rVV10, VASP also relaxed the states that are stable or nearly so in a larger supercell, of 128 atoms whose images lie 17.4 Å apart, and corrected them likewise. That changed their energies by +0.16 eV at 0, +0.08 eV at −1 and −0.02 eV at −2. HSE06 wasn't run in that cell, and its energies at those charges are given the same changes. A still larger cell might move a level by up to as much again, either way.", "As the Fermi level rises through the gap, the defect's charge goes from 0 to −1, then −2. (0/−1) lies 0.51 eV above the valence-band top and 1.25 eV below the conduction-band bottom. (−1/−2) lies 0.99 eV above the valence-band top and 0.77 eV below the conduction-band bottom. No positive state was found to be stable in the gap.", "Counting from the valence-band top, the study from r²SCAN+rVV10's energies, in the same gap, has (0/−1) at 0.50 eV; (−1/−2) at 0.98 eV.", "At a charge of −2, it has 4 Al at 2.50 Å, where Sb had 4 Al at 2.67 Å. At a charge of −1, with one unpaired electron and 73% of the atoms' spin on three Al and two Sb, it has 4 Al at 2.52 to 2.61 Å, where Sb had 4 Al at 2.67 Å. At a charge of 0, it has 4 Al at 2.52 to 2.74 Å, where Sb had 4 Al at 2.67 Å.", "The defect's own relaxation in HSE06 gained 0.04 eV at 0, 0.02 eV at −1 and 0.00 eV at −2.", "At a charge of −2 the defect can capture a hole from the valence-band top, which frees 0.99 eV. The atoms then move, by 2.2 amu^½ Å in mass-weighted distance, and give 0.21 eV to phonons, so the emission peaks at 0.78 eV. By the forces that set off that motion, the phonons' mean energy is 35 meV, and so the Huang–Rhys factor is 6.2. That makes the band 0.20 eV wide at half its height in the cold, and 0.26 eV at 300 K. The two states' parabolas cross 0.71 eV up, which is the classical barrier to capture without light. Any error in HSE06's gap passes into these energies. Stiff modes rule the phonons' mean energy, so the Huang–Rhys factor is a lower bound. In our one test, HSE06 put the emission of C in GaN 0.6 eV too low.", "No run was made at a positive charge, since the search stops where PBEsol shows no level of the defect's own for more holes, so such a state isn't ruled out."]}, "run_times": {"this_property": ["Our DFT code, r²SCAN single point, 2 runs (2 atoms): 2 s (6×6×6 k-mesh) and 2 s (9×9×9 k-mesh) on 4 vCPUs (AMD EPYC).", "Our DFT code, r²SCAN single point with band energies, 3 runs (2 atoms): from 2 s (6×6×6 k-mesh, bands at 46 k-points) to 3 s (6×6×6 k-mesh, bands at 19 k-points) on 4 vCPUs (AMD EPYC), summing to 7 s.", "Our DFT code, HSE06 single point with band energies (2 atoms, 6×6×6 k-mesh, bands at 3 k-points): 6 s on 16 vCPUs (AMD EPYC).", "Our DFT code, r²SCAN DFPT Γ-point phonons, permittivity and Born charges with their ground state (2 atoms, 6×6×6 k-mesh, 11×11×11 k-mesh for the density and further k-points of its own for the field's response): 11 s on 4 vCPUs (AMD EPYC).", "pydefect, finite-size charge corrections, 18 runs: 2 to 3 s each on 4 vCPUs, summing to 44 s.", "Its runs, timed or not, include those on the perfect crystal, and the semilocal search for the defect's structures."]}}